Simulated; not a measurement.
{"formula": "Sc2MgAg", "space_group": "Fm-3m", "property": "optical response and colour of a metal", "method": {"name": "r²SCAN", "program": "dft", "known_error": "In our tests on 21 metals, its reflectance near 633 nm missed the measured one by 4 percentage points in the median, but by 19 to 28 in copper, TiN and AuAl₂, and in an earlier test by 38 in VN."}, "notes": ["The spectrum is that of independent particles, without local fields or spin–orbit coupling. The free electrons' damping isn't calculated, but taken as 0.1 eV. The transitions between bands are smeared by 0.1 eV, and their lifetimes, which would smooth peaks and dips, are left out.", "A reflectance is a flat surface's at normal incidence, and the colour is that of its mirror reflection in daylight. They and ε are means over polarisations. The film is free-standing and has that mean ε, and the sunlight is AM1.5G. The sphere is far smaller than the wavelength, and a value for a range is a mean over photon energy. The dip is the lowest clear local minimum from 390 to 750 nm, and its place is only rough.", "r²SCAN puts the filled d bands of Ag too high, so any transitions from them begin too low, in a true metal by some tenths of an eV.", "The lowest plasmon is taken as the first energy at which ε₁ rises through zero with an ε₂ under 2, or under 5 if that zero is sharp. The strongest peak of energy loss can lie far higher. Over 8 eV ε₁ often grazes zero, so the plasmon can be many eV wide, and another zero could have counted. Its energy hasn't been tested against measurement."], "caution": "The crystal's structure or ground state is in some doubt; see the notes after the results.", "structure": {"cell": {"a": 6.984}, "sites": [["Sc", "8c", 0.25, 0.25, 0.25], ["Mg", "4a", 0, 0, 0], ["Ag", "4b", 0.5, 0.5, 0.5]], "relaxed_in": "r²SCAN", "starting_structure": "a calculated one from the Alexandria database"}, "values": {"unscreened_plasma_energy_of_free_electrons_eV": 4.09, "lowest_plasmon_eV": 11.57, "interband_onset_eV": null, "reflectance_percent": {"450 nm": 46, "550 nm": 49, "633 nm": 42, "650 nm": 41}, "permittivity_at_633_nm": {"ε1": 2.8, "ε2": 12}, "dip_in_reflectance": {"wavelength_nm": 700, "reflectance_percent": 40}, "interband_ε2": {"0.5 eV": 45, "0.75 eV": 20, "1 eV": 18, "1.25 eV": 15, "1.5 eV": 11, "2 eV": 12, "3 eV": 8.7, "5 eV": 7.7}, "colour_CIELAB": {"L*": 75, "a*": -7, "b*": 1, "C*": 7}, "sunlight_absorbed_by_an_opaque_piece_percent": 46, "daylight_through_a_10_nm_film_percent": 31, "absorption_of_a_small_sphere_in_water_um2_per_um3": {"400 to 700 nm": 22, "700 to 1350 nm": 10}, "mean_interband_ε2_from_800_to_2500_nm": 19}, "ground_state": {"method": "r²SCAN", "program": "dft", "energy_above_hull_meV_per_atom": 45, "magnetic_order": "none"}, "notes_on_the_results": {"notes": ["The mean ε₁ first rises through zero at 1.70 eV, but with an ε₂ of 9.4 that is too damped to count as a plasmon. The lowest zero that is sharp, or has little loss, is the plasmon at 11.57 eV.", "Up to 8 eV, the mean ε₂ of the transitions between bands has local peaks of 15 at 2.2 eV, 7.8 at 5.0 eV and 11 at 6.0 eV. It is already over 1 at 0.3 eV, the lowest energy that is looked at, so no onset is given. A clear window, in which it stays under 1 just above the plasmon, is looked for only where the plasmon lies under 5 eV.", "Between 0.5 and 5 eV, a small sphere of it in water absorbs with its most prominent peak at 3.44 eV, where its cross-section for each volume is 63 μm² per μm³ and ε is −1.9 + 5.4i. The sphere's plasmon needs ε₁ near −3.5 and a small ε₂.", "The remaining notes are on the crystal's structure and ground state.", "Another structure of this formula, one from Alexandria in space group P4/mmm, lies 34 meV per atom below the crystal."]}, "run_times": {"this_property": ["r²SCAN single point with independent-particle optics (4 atoms, 9×9×9 k-mesh, 61 bands, k·p interpolation between the k-points): 24 s on 4 vCPUs (Intel Xeon)."]}}